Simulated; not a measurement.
{"material": "amorphous SiO₂/largely crystalline HfO₂ with an oxide layer of 75% P and 25% Sr", "family": "dipole layers between amorphous silica and largely crystalline hafnia", "design": {"dopant": "Sr", "codopant": "P", "share": 75}, "added_cations_1e14_per_cm2": {"P": 5.44, "Sr": 1.81}, "method": "Learned potentials made this structure. NEP89 quenched the two films, and PET-MAD relaxed them, and then, with every mass set to 25 u, melted the middle of the stack at 5000 K, held it at 3200 K for 4.5 ps, cooled it to 1400 K in 9 ps and then to 100 K, and relaxed it. r²SCAN at 500 eV (PAW, Γ point, dipole correction) then relaxed it for up to 12 steps, towards 0.12 eV/Å. Atoms tagged 0 stayed where the potentials put them, and those tagged 2 moved as one body. The undoped stacks' and crystalline oxides' values were calculated beforehand in the DFT code, with the same PAW files. A threshold shift is the vacuum step of a blank, which is the same stack with a layer of HfO₂, less this stack's. In trials with P alone, no chain of bonds joined the silica to the hafnia in 3 of 16 cells. The shift of such a cell is that of two separate faces with the oxide between them, and not of a bonded gate stack.", "check_against_measurements": "This method missed its check: for six elements, differences between mean shifts were 0.32 V off, where 0.25 was allowed and predicting no change gives 0.44. That supports a large change's direction, and not its size. The other quantities are unchecked. No measured shift was compared for P. Measured with Sr alone, in other stacks: the most negative of five caps of unknown dose (Kirsch et al., Applied Physics Letters, 2008), whose shifts were 0.25 to 0.6 V in size (Sivasubramani et al., VLSI Symposium 2007).", "limits": "There is no silicon channel, gate metal or fixed charge, and the layer was put at the interface by hand. The potentials have no explicit long-range electrostatics. PET-MAD's energies favour large dipoles more than r²SCAN's do, so it probably exaggerates differences between layers. The slab's free faces can set its gap. The melt's height is fixed by an assumed volume for each oxide, which the added thickness mostly repeats.", "note": "This is one small glass. Its step scatters from glass to glass by 0.6 to 1.2 V, depending on the layer, so only the mean of many is a prediction. A state's shares are as the DFT code divides it among the atoms, and another division would give other shares.", "zero_of_the_shifts": "The blank only adds HfO₂ to HfO₂, which should shift nothing, yet its vacuum step lies 0.26 ± 0.05 V from that of the stack with no layer, for an unknown cause. So the zero of these shifts is unsure by about that much, and those from the blank were mostly more negative than the measured ones.", "threshold_shift_of_all_cells_V": {"mean": -0.526, "standard_error": 0.096, "cells": 126, "mean_from_the_stack_with_no_layer": -0.262}, "r2SCAN": {"vacuum_step_hafnia_less_silica_eV": -0.442, "slab_gap_eV": 3.989, "highest_filled_state_shares": {"O": 0.95, "Si": 0.0, "Hf": 0.02, "Sr": 0.01, "P": 0.03}, "lowest_empty_state_shares": {"O": 0.39, "Si": 0.0, "Hf": 0.61, "Sr": 0.0, "P": 0.0}, "threshold_shift_V": -0.927, "largest_force_left_eV_per_angstrom": 0.091, "dopants": {"P": {"effective_coordination_number": 3.87, "oxygen_bond_angstrom": 1.54, "share_of_its_oxygens_on_Si": 0.3, "share_of_its_oxygens_on_Hf": 0.39}, "Sr": {"effective_coordination_number": 7.01, "oxygen_bond_angstrom": 2.577, "share_of_its_oxygens_on_Si": 0.08, "share_of_its_oxygens_on_Hf": 0.54}}, "Si_O_Si_bridges": 44, "oxygens_on_one_Si": 8, "O_O_bonds": 0}, "structure_from_the_learned_potentials": {"cell_angstrom": [10.5, 10.5, 30.0], "elements": "O O Si O O O O Si Si O O Si O O O Si O O Si Si Si O O Si O O O Si O O Si Si O O O O O Si Si O O O Si Si O O Si O O Si O O O O O O O O O Si O Si Si O O O O Si Si O O Si Hf O O O Hf Hf O O O Hf O Hf O Hf Hf O O Hf Hf O O O O Hf O O O O Hf Hf O Hf Hf O O O O O O O O O Hf Hf Hf Hf O O O O O Hf O O Hf O O O O Hf O O O Hf Hf O O O Hf O O O O Sr O O O P O O O O O Sr O O P O P P O O O O P O P", "tags": "1000101110101100011011011111001100111011010100010001010111100101000010001122121211112122222221222112121221121122111212221221111111121222112212211111111111111111111111111", "positions_angstrom": [[9.593, 2.148, 11.29], [0.514, 7.755, 8.004], [7.578, 5.099, 6.042], [5.448, 2.96, 7.397], [10.026, 10.094, 11.03], [6.96, 9.418, 5.825], [8.52, 6.49, 13.646], [9.503, 3.001, 12.708], [2.656, 0.494, 9.528], [1.35, 4.02, 5.458], [8.402, 5.314, 11.274], [0.034, 3.964, 6.442], [1.242, 1.235, 9.861], [7.565, 10.306, 10.69], [3.249, 5.728, 5.688], [6.077, 6.374, 8.296], [7.47, 6.648, 5.469], [9.542, 6.235, 9.267], [10.156, 0.986, 10.182], [3.808, 7.034, 6.452], [4.876, 2.663, 10.976], [6.66, 6.349, 9.792], [5.039, 7.69, 5.624], [8.065, 7.991, 14.15], [0.713, 5.682, 14.59], [3.279, 2.649, 11.492], [5.712, 1.369, 10.601], [3.653, 4.033, 12.331], [6.71, 7.757, 7.729], [0.316, 5.029, 7.634], [6.304, 0.098, 9.739], [4.197, 8.98, 10.952], [4.504, 6.445, 7.826], [2.979, 3.756, 7.529], [10.237, 0.944, 16.299], [3.288, 10.347, 10.912], [8.147, 3.829, 13.144], [4.164, 3.02, 8.354], [8.263, 6.474, 10.179], [8.646, 8.174, 15.598], [4.05, 3.232, 5.206], [1.752, 5.944, 9.643], [5.555, 2.891, 5.79], [7.772, 5.38, 12.74], [9.461, 0.794, 8.636], [3.743, 1.508, 8.762], [9.966, 0.881, 7.107], [5.287, 9.324, 9.798], [0.534, 10.145, 6.794], [2.902, 4.169, 5.938], [2.411, 9.718, 8.534], [5.25, 3.56, 12.336], [6.595, 4.036, 5.278], [8.452, 9.157, 13.055], [0.008, 2.388, 6.83], [8.472, 7.915, 10.827], [4.128, 6.713, 13.738], [4.796, 3.67, 9.689], [3.107, 7.818, 10.727], [0.559, 6.25, 8.645], [9.084, 4.483, 5.877], [8.63, 9.363, 11.452], [1.488, 8.949, 7.448], [3.618, 5.323, 11.366], [8.576, 0.774, 6.297], [6.12, 1.372, 5.615], [6.996, 5.216, 7.578], [7.029, 0.372, 6.551], [2.492, 6.376, 10.999], [2.605, 8.134, 6.562], [6.599, 0.377, 8.176], [6.583, 7.89, 6.105], [4.449, 0.429, 20.788], [2.985, 9.281, 21.242], [6.518, 5.492, 24.786], [1.599, 0.244, 22.98], [3.697, 3.658, 20.509], [2.71, 8.991, 23.262], [2.893, 5.43, 21.22], [9.376, 3.742, 22.782], [2.928, 1.929, 21.174], [1.704, 5.974, 19.555], [8.75, 2.988, 16.253], [9.772, 3.652, 20.748], [4.076, 1.994, 24.751], [7.042, 9.012, 19.036], [0.124, 0.241, 24.368], [4.129, 0.245, 22.786], [9.324, 1.994, 24.742], [2.713, 1.994, 23.271], [7.96, 5.491, 23.258], [9.323, 5.497, 24.738], [6.519, 8.987, 24.787], [2.284, 4.066, 19.104], [1.267, 1.992, 24.794], [5.374, 0.238, 24.371], [4.126, 3.741, 22.787], [0.186, 1.98, 20.661], [2.402, 9.145, 17.599], [6.845, 3.739, 22.98], [4.906, 7.126, 20.703], [5.373, 7.239, 24.365], [0.618, 7.729, 20.125], [5.374, 3.74, 24.372], [7.962, 1.991, 23.264], [5.345, 5.051, 20.585], [0.062, 5.464, 20.637], [1.596, 3.742, 22.981], [3.355, 7.297, 19.454], [8.512, 8.948, 21.092], [9.374, 7.241, 22.775], [6.846, 0.24, 22.977], [0.912, 6.226, 17.744], [0.39, 10.281, 19.449], [4.198, 10.414, 17.15], [0.121, 3.742, 24.37], [6.678, 3.635, 20.104], [2.71, 5.494, 23.265], [1.266, 5.494, 24.788], [9.378, 0.246, 22.78], [9.773, 2.1, 14.062], [4.124, 7.239, 22.781], [6.519, 1.988, 24.791], [1.963, 9.101, 19.582], [8.13, 2.332, 21.015], [8.903, 5.384, 16.904], [9.365, 0.377, 20.56], [8.902, 7.819, 18.522], [3.294, 1.981, 17.059], [6.806, 7.163, 19.925], [3.492, 0.219, 19.06], [0.121, 7.241, 24.362], [5.557, 9.223, 20.516], [1.593, 7.242, 22.97], [4.076, 8.99, 24.737], [7.96, 8.99, 23.257], [9.892, 7.203, 16.863], [5.473, 2.189, 20.804], [6.844, 7.241, 22.969], [1.268, 8.988, 24.787], [9.105, 7.068, 20.472], [9.325, 8.992, 24.732], [4.074, 5.494, 24.742], [2.533, 4.339, 13.5], [5.681, 9.246, 17.641], [2.548, 4.866, 16.218], [8.097, 5.124, 20.97], [6.394, 7.939, 14.219], [0.885, 8.313, 15.854], [10.094, 2.252, 15.623], [5.161, 8.424, 12.176], [4.794, 3.831, 16.227], [0.24, 4.105, 12.586], [7.373, 3.855, 18.194], [4.834, 3.26, 18.684], [1.198, 1.848, 18.273], [3.119, 7.144, 16.232], [6.258, 6.06, 12.615], [8.716, 3.992, 17.479], [9.759, 3.591, 18.548], [1.15, 5.146, 13.3], [5.393, 7.246, 13.242], [5.606, 1.468, 17.05], [1.39, 6.264, 12.228], [7.956, 0.252, 19.22], [0.729, 3.204, 15.871], [2.385, 8.434, 16.171], [3.232, 9.559, 15.478], [4.687, 2.71, 17.204]]}, "structure_after_r2SCAN": {"cell_angstrom": [10.5, 10.5, 30.0], "elements": "O O Si O O O O Si Si O O Si O O O Si O O Si Si Si O O Si O O O Si O O Si Si O O O O O Si Si O O O Si Si O O Si O O Si O O O O O O O O O Si O Si Si O O O O Si Si O O Si Hf O O O Hf Hf O O O Hf O Hf O Hf Hf O O Hf Hf O O O O Hf O O O O Hf Hf O Hf Hf O O O O O O O O O Hf Hf Hf Hf O O O O O Hf O O Hf O O O O Hf O O O Hf Hf O O O Hf O O O O Sr O O O P O O O O O Sr O O P O P P O O O O P O P", "tags": "1000101110101100011011011111001100111011010100010001010111100101000010001122121211112122222221222112121221121122111212221221111111121222112212211111111111111111111111111", "positions_angstrom": [[9.631, 2.164, 11.217], [0.514, 7.755, 8.004], [7.578, 5.099, 6.042], [5.448, 2.96, 7.397], [10.04, 10.074, 10.99], [6.96, 9.418, 5.825], [8.598, 6.452, 13.542], [9.57, 2.981, 12.653], [2.675, 0.484, 9.534], [1.35, 4.02, 5.458], [8.408, 5.238, 11.197], [0.034, 3.964, 6.442], [1.26, 1.221, 9.843], [7.576, 10.256, 10.658], [3.249, 5.728, 5.688], [6.077, 6.374, 8.296], [7.47, 6.648, 5.469], [9.521, 6.232, 9.21], [10.178, 0.974, 10.164], [3.808, 7.034, 6.452], [4.889, 2.638, 10.972], [6.652, 6.354, 9.789], [5.039, 7.69, 5.624], [8.144, 7.941, 14.092], [0.755, 5.694, 14.607], [3.282, 2.622, 11.46], [5.727, 1.343, 10.605], [3.645, 4.011, 12.294], [6.71, 7.757, 7.729], [0.316, 5.029, 7.634], [6.311, 0.076, 9.733], [4.234, 8.971, 10.95], [4.504, 6.445, 7.826], [2.979, 3.756, 7.529], [10.533, 0.872, 16.13], [3.314, 10.334, 10.911], [8.209, 3.781, 13.105], [4.164, 3.02, 8.354], [8.264, 6.444, 10.154], [8.833, 8.124, 15.488], [4.05, 3.232, 5.206], [1.731, 5.97, 9.662], [5.555, 2.891, 5.79], [7.824, 5.326, 12.686], [9.461, 0.794, 8.636], [3.743, 1.508, 8.762], [9.966, 0.881, 7.107], [5.281, 9.314, 9.758], [0.534, 10.145, 6.794], [2.902, 4.169, 5.938], [2.411, 9.718, 8.534], [5.239, 3.545, 12.327], [6.595, 4.036, 5.278], [8.474, 9.136, 13.014], [0.008, 2.388, 6.83], [8.509, 7.866, 10.824], [4.183, 6.672, 13.598], [4.828, 3.647, 9.682], [3.15, 7.805, 10.733], [0.559, 6.25, 8.645], [9.084, 4.483, 5.877], [8.654, 9.33, 11.421], [1.488, 8.949, 7.448], [3.587, 5.274, 11.303], [8.576, 0.774, 6.297], [6.12, 1.372, 5.615], [6.996, 5.216, 7.578], [7.029, 0.372, 6.551], [2.5, 6.384, 11.011], [2.605, 8.134, 6.562], [6.599, 0.377, 8.176], [6.583, 7.89, 6.105], [4.869, 0.385, 20.501], [3.407, 9.258, 20.949], [6.939, 5.451, 24.5], [2.02, 0.203, 22.694], [4.089, 3.615, 20.212], [3.131, 8.95, 22.975], [3.28, 5.374, 20.935], [9.797, 3.701, 22.495], [3.342, 1.885, 20.872], [2.102, 5.949, 19.315], [9.063, 2.936, 16.055], [10.191, 3.607, 20.478], [4.497, 1.953, 24.464], [7.48, 8.962, 18.712], [0.545, 0.199, 24.081], [4.55, 0.203, 22.5], [9.746, 1.952, 24.455], [3.134, 1.952, 22.984], [8.381, 5.45, 22.972], [9.744, 5.455, 24.451], [6.941, 8.946, 24.5], [2.666, 4.045, 18.798], [1.688, 1.951, 24.508], [5.796, 0.197, 24.084], [4.548, 3.7, 22.5], [0.602, 1.944, 20.38], [2.749, 9.188, 17.29], [7.267, 3.698, 22.693], [5.332, 7.106, 20.405], [5.794, 7.197, 24.078], [1.041, 7.702, 19.876], [5.795, 3.698, 24.085], [8.383, 1.949, 22.977], [5.73, 5.029, 20.307], [0.458, 5.429, 20.368], [2.018, 3.7, 22.694], [3.758, 7.268, 19.175], [8.921, 8.914, 20.798], [9.795, 7.199, 22.488], [7.267, 0.199, 22.69], [1.261, 6.207, 17.512], [0.81, 10.24, 19.201], [4.596, 10.382, 16.848], [0.542, 3.7, 24.083], [7.084, 3.618, 19.902], [3.131, 5.452, 22.978], [1.687, 5.453, 24.502], [9.799, 0.204, 22.493], [9.948, 2.007, 13.903], [4.545, 7.198, 22.494], [6.94, 1.947, 24.504], [2.381, 9.063, 19.295], [8.554, 2.276, 20.741], [9.241, 5.337, 16.67], [9.765, 0.337, 20.278], [9.342, 7.772, 18.242], [3.672, 1.943, 16.746], [7.217, 7.118, 19.622], [3.927, 0.177, 18.762], [0.542, 7.2, 24.075], [5.99, 9.191, 20.208], [2.014, 7.201, 22.683], [4.497, 8.948, 24.45], [8.381, 8.949, 22.97], [10.282, 7.126, 16.553], [5.878, 2.158, 20.542], [7.265, 7.2, 22.682], [1.689, 8.947, 24.5], [9.527, 7.038, 20.189], [9.746, 8.951, 24.445], [4.496, 5.453, 24.455], [2.552, 4.348, 13.471], [6.084, 9.235, 17.352], [2.863, 4.802, 16.096], [8.501, 5.08, 20.703], [6.468, 7.861, 14.184], [1.267, 8.275, 15.551], [10.371, 2.167, 15.443], [5.249, 8.42, 12.135], [5.142, 3.825, 15.959], [0.258, 4.152, 12.566], [7.735, 3.826, 17.987], [5.197, 3.187, 18.401], [1.602, 1.783, 18.023], [3.458, 7.09, 16.077], [6.325, 6.03, 12.537], [9.067, 3.957, 17.262], [10.144, 3.551, 18.286], [1.172, 5.164, 13.306], [5.471, 7.213, 13.174], [5.993, 1.457, 16.715], [1.419, 6.299, 12.254], [8.386, 0.199, 18.907], [1.035, 3.104, 15.589], [2.76, 8.392, 15.911], [3.647, 9.454, 15.171], [5.061, 2.679, 16.913]]}, "run_times": ["melt and quench of 2 cells with the learned potential PET-MAD, 64 runs (169 atoms): 3,320 to 8,867 s each on 4 vCPUs (AMD EPYC).", "r²SCAN relaxation, 127 runs (169 atoms): 142 to 1,340 s each on 16 vCPUs (AMD EPYC, Intel Xeon).", "HSE06 single point, 4 runs (169 atoms): 420 to 1,516 s each on 16 vCPUs (AMD EPYC, Intel Xeon)."]}